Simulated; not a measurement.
{"layers_of": "CH3O", "formula": "CH3O", "series": "Only the coverage changes.", "face": "γ-TiAl(110)", "about": "Part of a network of reactions for the thermal atomic layer deposition of TiAl on itself. The slab was cut from the crystal at rev-vdW-DF2's lattice (a = 2.808, c = 4.064 Å), and is 8.4 Å thick, with its lowest 57% of atoms held and Al outermost. Its indices are those of the usual four-atom cell, whose a is √2 times that one. In rev-vdW-DF2 it had the lowest surface energy, by only 1 to 3%, of 8 endings of 5 low-index faces that aren't polar, each in its smallest cell, at chemical potentials midway between those of the film's equilibria with its two neighbouring solids. In rev-vdW-DF2's tests of this slab with Cl, CO and an adatom, a finer k-mesh than the energies' moved an energy of adsorption by up to 0.02 eV (1.3%), a wider cell (where the site was the same) by 0.02 eV (1.4%), and more held layers by 0.09 eV (6.0%), where the percentages are of those energies' mean size. The film is taken to be this form of the crystal, though it may grow in another, or be amorphous. The clean slab has no moment in rev-vdW-DF2, but r²SCAN+rVV10 has a magnetic state that is 5 meV an atom lower, which isn't used.", "method": "Plane-wave PAW DFT in our DFT code. rev-vdW-DF2 made the structures and vibrations, from starts that learned potentials proposed, and r²SCAN+rVV10, optB88-vdW and RPBE are single points on those structures. optB88-vdW is close kin to rev-vdW-DF2, so their agreement shows little. RPBE has no dispersion, so it binds large fragments too weakly, to the slab and to each other. A star marks what is adsorbed. Energies are electronic, with no zero-point energy unless they say so. PET-MAD ran with D3 dispersion. The slab is Al48Ti36, with its lowest 48 atoms held, in a cell of 1.37 nm² by 27.5 Å, with a dipole correction. Its k-mesh is 2×2 shifted for structures and 3×3 for energies, which are extrapolated from a Gaussian smearing of 0.2 eV. Each energy had a search for lower electronic states. rev-vdW-DF2's also tested for a magnet, and the other methods have spin only where it found one. Each layer is the lowest that was found with every copy whole and touching the slab, and with no atom of the slab over about 1.8 Å from its site. It has to repeat with the cell, so an order that doesn't fit is missed. Copies may not come within bonding distance, of about 1.25 single bonds, except by metal, Si or B atoms, or as bare P. Nothing here tests a layer against breaking up, or against a compound of the film.", "known_errors": ["Against 9 binding energies of H, O and small molecules on Ru, Rh and Ir, derived from measurements, the mean absolute error was 0.33 eV (29% of the mean size) in rev-vdW-DF2, 0.49 (43%) in r²SCAN+rVV10, 0.33 (29%) in optB88-vdW and 0.29 (25%) in RPBE. In rev-vdW-DF2, all of them were too strong. RPBE's error is mostly that of NH₃ and two alkanes, which it binds too weakly or not at all. In rev-vdW-DF2, 7 differences between them of over 0.2 eV (0.61 on average) were 25% off, and 100% had the right sign. So rev-vdW-DF2 missed our pass mark (0.2 eV and 25%, with differences under 50% off and 85% right in sign). Trends between faces are barely tested. No measured case had a halogen, a precursor or a large ligand, or was on Mo or a compound.", "Against the 7 densest layers seen in vacuum on Ru and Rh, the mean absolute error was 0.10 of a layer (17% of the mean size) in rev-vdW-DF2, 0.14 (23%) in r²SCAN+rVV10, 0.10 (17%) in optB88-vdW and 0.08 (14%) in RPBE. Ours end where one more molecule binds by under 30 kT, partly at assumed temperatures, and Cl's and Br's were 56% and 31% too dense in rev-vdW-DF2, though slow sticking may limit the measured ones. Against 2 measured falls of binding with coverage on Ru, the mean absolute error was 0.18 eV (41% of the mean size) in rev-vdW-DF2, 0.15 (34%) in r²SCAN+rVV10, 0.18 (40%) in optB88-vdW and 0.07 (16%) in RPBE. So rev-vdW-DF2 met our pass mark (20% in the layers, and 0.2 eV and 50% in the falls). No measured case was of a large ligand, or on Mo or a compound.", "For 42 random fragments and faces, a search twice as long from another seed differed by 0.010 eV a copy on average over 216 counts (4% of their mean change with coverage), and 0.24 at worst, where no atom of the slab had moved by over 0.8 Å. Where one had, it was 0.037 eV a copy on average over 69 counts (11% of their mean change with coverage), and 0.23 at worst.", "In 54 random cases with no spin in the narrower cells, VASP's r²SCAN+rVV10 gave the changes in a copy's mean energy with coverage within 0.011 eV of this program's on average (2.4% of their mean size), and 0.05 eV at worst."], "search": "At each count the learned potential PET-MAD began 48 to 112 relaxations, of ordered and random arrangements and of changes to the lowest. Another learned potential also ranked the lowest, with short anneals. DFT relaxed up to 5 of each count, and a lower one may exist.", "reaction": "CH4(g) + H2O(g) → CH3O* + 1.5 H2(g)", "how_to_read": "A further copy's energy is the mean for those added since the row before. Structures have z from the clean slab's highest atom, and leave out H. Distances between copies leave out H. Only the last listed copy vibrates, with everything else still, and it needn't be a typical one.", "clean_face_in_rev-vdW-DF2": {"sides_Å": [[12.19, 0.0], [-4.06, 11.23]], "repeats_of_its_smallest_cell": 12, "work_function_eV": 4.29, "highest_atoms_Å": "Ti 6.10 0.00 -1.32; Ti 2.03 0.00 -1.32; Ti 10.16 0.00 -1.32; Ti 6.09 2.81 -1.32; Ti 2.03 2.81 -1.32; Ti 10.16 2.81 -1.32; Ti 6.09 5.62 -1.32; Ti 2.03 5.62 -1.32; Ti -2.03 5.62 -1.32; Ti 6.09 8.43 -1.32; Ti 2.03 8.43 -1.32; Ti -2.03 8.42 -1.32; Al 8.13 1.40 0.00; Al 4.06 1.40 0.00; Al 0.00 1.40 0.00; Al 8.13 4.21 0.00; Al 4.06 4.21 0.00; Al 0.00 4.21 0.00; Al 8.13 7.02 0.00; Al 4.06 7.02 0.00; Al 0.00 7.02 0.00; Al 8.13 9.83 0.00; Al 4.06 9.83 0.00; Al 0.00 9.83 0.00"}, "layers": [{"copies": 1, "per_nm²": 0.7, "each_further_copy_eV": {"rev-vdW-DF2": -0.22, "r²SCAN+rVV10": -0.15, "optB88-vdW": -0.35, "RPBE": 0.47, "range": "0.82 eV, 276% of their mean size (0.20 eV without RPBE)", "signs": "differ, but only by RPBE's"}, "in_rev-vdW-DF2": {"copies_by_their_bonds": {"O to 2 Al": 1}, "bonds_to_the_slab_Å": {"O–Al": "1.89"}, "mean_bader_charge_e": -0.97, "work_function_eV": 3.94, "largest_move_of_a_slab_atom_Å": 0.1, "the_last_copy's_wavenumbers_cm-1": "66 70 138 168 296 395 957 1119 1151 1411 1436 1437 2930 3009 3017", "structure_Å": "C 0.90 5.62 2.47; O 0.21 5.62 1.19"}}, {"copies": 4, "per_nm²": 2.9, "each_further_copy_eV": {"rev-vdW-DF2": -0.35, "r²SCAN+rVV10": -0.31, "optB88-vdW": -0.5, "RPBE": 0.57, "range": "1.07 eV, 247% of their mean size (0.19 eV without RPBE)", "signs": "differ, but only by RPBE's"}, "mean_of_all_copies_eV": {"rev-vdW-DF2": -0.32, "r²SCAN+rVV10": -0.27, "optB88-vdW": -0.46, "RPBE": 0.55}, "in_rev-vdW-DF2": {"copies_by_their_bonds": {"O to 1 Al and 2 Ti": 2, "O to 2 Al": 2}, "bonds_to_the_slab_Å": {"O–Al": "1.89 to 1.94", "O–Ti": "2.22"}, "to_the_nearest_other_copy_Å": "2.63 to 2.74", "mean_bader_charge_e": -0.92, "work_function_eV": 3.23, "largest_move_of_a_slab_atom_Å": 0.76, "the_last_copy_is_bonded": "O to 1 Al and 2 Ti", "the_last_copy's_wavenumbers_cm-1": "150 183 244 269 333 434 949 1121 1126 1395 1410 1428 2889 2960 3002", "structure_Å": "C 6.34 7.23 1.83; O 6.87 7.06 0.49; C 9.80 5.46 2.73; O 8.91 5.57 1.61; C 9.54 9.02 2.56; O 8.74 8.66 1.42; C 6.39 3.91 1.88; O 6.82 4.16 0.52"}}, {"copies": 6, "per_nm²": 4.4, "each_further_copy_eV": {"rev-vdW-DF2": -0.25, "r²SCAN+rVV10": -0.19, "optB88-vdW": -0.41, "RPBE": 0.5, "range": "0.91 eV, 270% of their mean size (0.22 eV without RPBE)", "signs": "differ, but only by RPBE's"}, "mean_of_all_copies_eV": {"rev-vdW-DF2": -0.3, "r²SCAN+rVV10": -0.25, "optB88-vdW": -0.44, "RPBE": 0.53}, "in_rev-vdW-DF2": {"copies_by_their_bonds": {"O to 2 Al": 4, "O to 1 Al and 2 Ti": 2}, "bonds_to_the_slab_Å": {"O–Al": "1.89 to 1.95", "O–Ti": "2.22 to 2.24"}, "to_the_nearest_other_copy_Å": "2.63 to 3.43", "mean_bader_charge_e": -0.93, "work_function_eV": 2.88, "largest_move_of_a_slab_atom_Å": 0.76, "the_last_copy_is_bonded": "O to 2 Al", "the_last_copy's_wavenumbers_cm-1": "61 102 125 200 286 329 958 1121 1140 1404 1426 1438 2900 2969 2990", "structure_Å": "C 6.37 8.41 2.75; O 7.34 8.42 1.69; C -1.31 0.66 2.61; O -0.57 0.27 1.44; C -2.26 10.07 1.84; O -2.79 9.88 0.51; C 7.06 4.95 2.72; O 7.58 5.36 1.45; C -2.25 6.81 1.83; O -2.78 6.99 0.49; C 3.13 5.60 2.50; O 3.99 5.59 1.35"}}, {"copies": 10, "per_nm²": 7.3, "mean_of_all_copies_eV": {"rev-vdW-DF2": -0.2, "r²SCAN+rVV10": -0.14, "optB88-vdW": -0.36, "RPBE": 0.64}, "in_rev-vdW-DF2": {"copies_by_their_bonds": {"O to 2 Al": 6, "O to 1 Al and 2 Ti": 3, "O to 1 Al": 1}, "bonds_to_the_slab_Å": {"O–Al": "1.76 to 1.96", "O–Ti": "2.17 to 2.25"}, "to_the_nearest_other_copy_Å": "2.63 to 3.08", "mean_bader_charge_e": -0.93, "work_function_eV": 2.63, "largest_move_of_a_slab_atom_Å": 1.29, "the_last_copy_is_bonded": "O to 2 Al", "the_last_copy's_wavenumbers_cm-1": "149 160 180 231 277 378 972 1116 1143 1412 1432 1439 2917 2987 3013", "structure_Å": "C 9.08 2.86 2.56; O 8.13 2.76 1.48; C 6.55 8.67 2.70; O 7.47 8.56 1.60; C -0.15 0.57 2.91; O -0.41 0.30 1.52; C -2.00 10.02 1.60; O -2.62 9.90 0.30; C 2.29 4.24 1.79; O 2.69 4.14 0.41; C 4.98 2.28 2.74; O 4.53 2.56 1.41; C 6.86 5.35 2.84; O 7.58 5.52 1.62; C -2.18 6.88 1.80; O -2.75 7.06 0.48; C 1.06 8.75 3.29; O 1.06 9.81 2.37; C 7.96 -0.30 2.82; O 8.25 -0.15 1.43"}}, {"copies": 12, "per_nm²": 8.8, "mean_of_all_copies_eV": {"rev-vdW-DF2": -0.14, "r²SCAN+rVV10": -0.09, "optB88-vdW": -0.29, "RPBE": 0.71}, "in_rev-vdW-DF2": {"copies_by_their_bonds": {"O to 2 Al": 12}, "bonds_to_the_slab_Å": {"O–Al": "1.91"}, "to_the_nearest_other_copy_Å": "2.82", "mean_bader_charge_e": -0.96, "work_function_eV": 2.6, "largest_move_of_a_slab_atom_Å": 0.16, "the_last_copy's_wavenumbers_cm-1": "174 183 213 234 320 428 961 1131 1146 1415 1433 1458 2939 3013 3018", "structure_Å": "C 7.09 11.23 2.57; O 7.98 11.23 1.44; C 7.09 5.62 2.57; O 7.98 5.62 1.44; C 3.02 5.62 2.57; O 3.92 5.62 1.44; C 7.09 0.00 2.57; O 7.98 0.00 1.44; C 1.04 8.42 2.57; O 0.15 8.42 1.44; C -3.02 8.43 2.57; O -3.92 8.43 1.44; C 9.17 2.81 2.57; O 8.27 2.81 1.44; C 5.10 2.81 2.57; O 4.21 2.81 1.44; C -1.04 5.62 2.57; O -0.15 5.62 1.44; C 3.02 0.00 2.57; O 3.92 0.00 1.44; C 1.04 2.81 2.57; O 0.15 2.81 1.44; C 5.10 8.42 2.57; O 4.21 8.42 1.44"}}, {"copies": 16, "per_nm²": 11.7, "mean_of_all_copies_eV": {"rev-vdW-DF2": 0.11, "r²SCAN+rVV10": 0.13, "optB88-vdW": -0.06, "RPBE": 1.11}, "in_rev-vdW-DF2": {"copies_by_their_bonds": {"O to 2 Al": 6, "O to 1 Al and 2 Ti": 6, "O to 1 Al": 4}, "bonds_to_the_slab_Å": {"O–Al": "1.78 to 1.99", "O–Ti": "2.15 to 2.27"}, "to_the_nearest_other_copy_Å": "2.54 to 2.84", "work_function_eV": 2.47, "largest_move_of_a_slab_atom_Å": 0.82, "the_last_copy_is_bonded": "O to 1 Al and 2 Ti", "the_last_copy's_wavenumbers_cm-1": "271 289 312 328 357 476 972 1112 1119 1394 1404 1448 2955 3086 3163", "structure_Å": "C 7.13 2.80 3.12; O 7.34 2.81 1.70; C 7.67 10.13 3.47; O 7.54 9.73 2.15; C 0.26 2.14 3.24; O 0.33 1.71 1.93; C 5.03 8.72 2.79; O 4.65 8.52 1.43; C -2.10 10.55 1.62; O -2.53 10.02 0.34; C 2.10 3.91 1.58; O 2.75 4.18 0.33; C -0.03 6.21 3.09; O -0.18 6.13 1.71; C 3.97 2.04 2.91; O 4.43 2.43 1.61; C 7.67 5.95 3.20; O 7.54 5.79 1.78; C 2.36 7.07 1.67; O 2.85 7.02 0.31; C -2.44 7.54 1.78; O -2.73 7.16 0.41; C 4.50 5.52 3.21; O 4.67 5.49 1.79; C 0.10 9.56 3.40; O 0.34 9.29 2.06; C 9.75 1.05 1.72; O 9.30 1.34 0.36; C 6.89 -0.48 2.58; O 7.51 -0.17 1.34; C 10.00 4.08 1.77; O 9.37 4.18 0.48"}}, {"copies": 17, "per_nm²": 12.4, "mean_of_all_copies_eV": {"rev-vdW-DF2": 0.2, "r²SCAN+rVV10": 0.22, "optB88-vdW": 0.04, "RPBE": 1.24}, "in_rev-vdW-DF2": {"copies_by_their_bonds": {"O to 2 Al": 10, "O to 1 Al and 2 Ti": 5, "O to 1 Al": 2}, "bonds_to_the_slab_Å": {"O–Al": "1.84 to 2.04", "O–Ti": "2.14 to 2.25"}, "to_the_nearest_other_copy_Å": "2.58 to 2.83", "mean_bader_charge_e": -0.9, "work_function_eV": 2.15, "largest_move_of_a_slab_atom_Å": 1.27, "the_last_copy_is_bonded": "O to 1 Al and 2 Ti", "the_last_copy's_wavenumbers_cm-1": "240 311 322 413 457 510 961 1125 1150 1419 1467 1487 2999 3112 3287", "structure_Å": "C 6.33 7.40 1.57; O 6.88 6.99 0.31; C 1.72 6.86 1.66; O 1.19 7.10 0.35; C 4.09 2.80 3.19; O 3.61 2.81 1.84; C 8.70 2.51 3.11; O 8.73 2.70 1.69; C -0.17 0.64 3.45; O 0.33 0.44 2.15; C 5.67 11.11 2.04; O 4.81 11.11 0.89; C -0.39 8.49 3.33; O -0.73 8.47 1.93; C 8.38 5.59 3.27; O 8.71 5.62 1.87; C 4.00 5.77 2.78; O 3.96 5.57 1.37; C 0.81 3.19 2.69; O -0.11 2.97 1.61; C 8.60 8.82 2.88; O 8.62 8.59 1.48; C 1.69 9.91 1.57; O 1.06 10.00 0.30; C 6.31 4.32 1.45; O 6.96 4.17 0.19; C 3.78 9.16 3.37; O 4.14 8.83 2.07; C -1.10 11.33 3.21; O -0.84 11.31 1.80; C -0.88 5.46 2.90; O -0.57 5.59 1.53; C 6.24 1.36 1.62; O 6.70 1.33 0.25"}}, {"copies": 18, "per_nm²": 13.1, "mean_of_all_copies_eV": {"rev-vdW-DF2": 0.34, "r²SCAN+rVV10": 0.35, "optB88-vdW": 0.18, "RPBE": 1.38}, "in_rev-vdW-DF2": {"copies_by_their_bonds": {"O to 2 Al": 6, "O to 1 Al": 5, "O to 1 Al and 2 Ti": 4, "H to 1 Al; O to 1 Al and 2 Ti": 1, "O to 2 Al and 1 Ti": 1, "C to 1 Al; O to 1 Al and 2 Ti": 1}, "bonds_to_the_slab_Å": {"C–Al": "2.52", "H–Al": "1.97", "O–Al": "1.75 to 2.08", "O–Ti": "2.07 to 2.43"}, "to_the_nearest_other_copy_Å": "2.50 to 2.79", "mean_bader_charge_e": -0.88, "work_function_eV": 2.58, "largest_move_of_a_slab_atom_Å": 1.46, "the_last_copy_is_bonded": "C to 1 Al; O to 1 Al and 2 Ti", "the_last_copy's_wavenumbers_cm-1": "218 244 272 430 472 553 976 1146 1188 1408 1463 1491 3030 3124 3213", "structure_Å": "C 9.76 4.25 1.62; O 9.38 4.18 0.24; C 9.71 1.51 1.27; O 10.43 1.51 0.05; C 3.79 1.37 3.01; O 4.04 1.76 1.66; C -2.11 10.60 1.56; O -2.68 10.02 0.38; C 5.01 3.86 3.98; O 5.08 4.10 2.62; C 2.38 7.27 1.74; O 2.89 6.90 0.45; C 7.71 1.99 3.69; O 7.10 2.18 2.45; C -2.20 7.48 1.62; O -2.80 7.13 0.37; C 4.70 10.00 3.77; O 4.94 9.79 2.42; C 7.46 5.30 2.95; O 7.52 5.56 1.55; C 4.54 6.90 3.57; O 5.03 6.89 2.27; C 0.23 9.20 3.20; O 0.21 9.08 1.82; C 2.42 10.75 2.03; O 3.20 11.09 0.85; C 7.71 8.33 3.21; O 7.54 8.46 1.79; C 0.32 2.83 2.99; O 0.19 2.84 1.56; C -0.08 5.87 2.78; O -0.06 5.71 1.36; C 7.49 11.29 3.05; O 7.69 11.32 1.64; C 2.53 4.24 1.77; O 3.17 4.16 0.48"}}, {"copies": 24, "per_nm²": 17.5, "mean_of_all_copies_eV": {"rev-vdW-DF2": 1.48, "r²SCAN+rVV10": 1.51, "optB88-vdW": 1.33, "RPBE": 2.65}, "in_rev-vdW-DF2": {"copies_by_their_bonds": {"O to 1 Al": 12, "C to 1 Al; H to 1 Al; O to 2 Al and 1 Ti": 6, "C to 1 Al; O to 2 Al and 1 Ti": 6}, "bonds_to_the_slab_Å": {"C–Al": "2.51 to 2.54", "H–Al": "1.96", "O–Al": "1.86 to 1.90", "O–Ti": "2.22"}, "to_the_nearest_other_copy_Å": "2.39 to 2.49", "mean_bader_charge_e": -0.91, "work_function_eV": 3.38, "largest_move_of_a_slab_atom_Å": 0.8, "the_last_copy_is_bonded": "O to 1 Al", "the_last_copy's_wavenumbers_cm-1": "254 293 314 343 419 433 1106 1138 1156 1437 1456 1467 2874 2931 2975", "structure_Å": "C -0.91 4.21 3.65; O -0.37 4.28 2.37; C -2.48 8.69 1.68; O -3.24 8.38 0.51; C 1.59 5.89 1.74; O 0.85 5.62 0.53; C 1.58 8.69 1.68; O 0.83 8.38 0.51; C 8.16 7.02 3.89; O 7.69 7.07 2.58; C 3.16 4.20 3.65; O 3.69 4.28 2.37; C 9.71 3.08 1.68; O 8.95 2.77 0.51; C 4.10 7.02 3.89; O 3.63 7.07 2.58; C 3.16 9.82 3.65; O 3.70 9.90 2.37; C 1.58 3.08 1.68; O 0.82 2.77 0.51; C 1.59 0.27 1.74; O 0.85 0.00 0.53; C 7.22 9.82 3.65; O 7.76 9.89 2.37; C 7.22 4.20 3.65; O 7.76 4.28 2.37; C 5.65 0.28 1.74; O 4.91 0.00 0.53; C 4.10 1.40 3.89; O 3.63 1.45 2.58; C 5.64 8.69 1.68; O 4.89 8.38 0.51; C 0.03 1.40 3.89; O -0.44 1.45 2.58; C 5.65 5.89 1.74; O 4.91 5.62 0.53; C 9.72 0.27 1.74; O 8.97 0.00 0.53; C 5.65 3.08 1.68; O 4.89 2.77 0.51; C 8.16 1.40 3.89; O 7.69 1.45 2.58; C 0.04 7.02 3.89; O -0.43 7.07 2.58; C 9.72 5.89 1.74; O 8.97 5.62 0.53; C -0.91 9.82 3.65; O -0.37 9.89 2.37"}}], "denser_layers": "The search stopped once further copies bound over 3.5 eV more weakly than a lone one on PET-MAD. ", "lower_structures": ["In rev-vdW-DF2, with 16 in the cell, a start in which one of the slab's atoms left its site ended 1.34 eV a cell lower, so that layer is at best metastable.", "In rev-vdW-DF2, with 18 in the cell, a start in which one of the slab's atoms left its site ended 1.64 eV a cell lower, so that layer is at best metastable.", "In rev-vdW-DF2, with 24 in the cell, a start in which a copy broke up ended 32.82 eV a cell lower, so that layer is at best metastable."], "whether_the_methods_agree_on_further_copies": {"margin_eV": 0.05, "on_each_member's_sign": {"agree": 0, "disagree": 3}, "on_each_pair's_order": {"agree": 0, "disagree": 2, "too_close_to_tell": 1}}, "doubts": ["Some of these results are doubtful; see the notes after them."], "notes_on_the_results": {"doubts": ["The layer of 20 has no energy. In DFT one of the slab's atoms left its site.", "With 10, 16, 17, 18 in the cell, atoms of the slab move by up to 1.5 Å, which the listed structures don't show. So those energies include a lifting of atoms or a rebuilding of the face, which wasn't searched for itself. They can lie several eV a cell above the lowest, so no further copy's energy is listed between such a row and the next."]}, "run_times": ["a search for a fragment's layers with the learned potential PET-MAD (204 atoms): 11,760 s on 16 vCPUs (AMD EPYC).", "anneals by molecular dynamics, and relaxations with a learned potential, and not DFT, 10 runs (89 to 204 atoms): 119 to 193 s each on one shared H100.", "relaxations with a learned potential, and not DFT, 10 runs (89 to 204 atoms): 1 to 11 s each on one shared H100.", "rev-vdW-DF2 relaxation of a slab in our DFT code, 45 runs (84 to 204 atoms): 24 to 1,112 s each on 16 vCPUs (AMD EPYC).", "rev-vdW-DF2 single point on a slab in our DFT code, with a search for lower electronic states, 10 runs (84 to 174 atoms): 22 to 631 s each on 16 vCPUs (AMD EPYC).", "r²SCAN+rVV10 single point on a slab in our DFT code, with a search for lower electronic states, 9 runs (84 to 174 atoms): 122 to 304 s each on 16 vCPUs (AMD EPYC, Intel Xeon).", "optB88-vdW single point on a slab in our DFT code, with a search for lower electronic states, 9 runs (84 to 174 atoms): 37 to 87 s each on 16 vCPUs (AMD EPYC, Intel Xeon).", "RPBE single point on a slab in our DFT code, with a search for lower electronic states, 9 runs (84 to 174 atoms): 27 to 83 s each on 16 vCPUs (AMD EPYC).", "rev-vdW-DF2 force constants of an adsorbate by finite differences in our DFT code, 9 runs (89 to 204 atoms): 435 to 1,240 s each on 16 vCPUs (AMD EPYC, Intel Xeon).", "rev-vdW-DF2 single point on a slab in our DFT code, with a search for lower electronic states (204 atoms): 305 s on 32 vCPUs (AMD EPYC).", "r²SCAN+rVV10 single point on a slab in our DFT code, with a search for lower electronic states (204 atoms): 141 s on 32 vCPUs (AMD EPYC).", "optB88-vdW single point on a slab in our DFT code, with a search for lower electronic states (204 atoms): 47 s on 32 vCPUs (AMD EPYC).", "RPBE single point on a slab in our DFT code, with a search for lower electronic states (204 atoms): 30 s on 32 vCPUs (AMD EPYC)."]}